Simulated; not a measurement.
{"material": "P6₃/mmc Lu(0001) on Pm-3m NiAl(111)", "family": "joints between two conductors", "design": {"substrate": "NiAl", "film": "Lu", "fit": 1}, "method": "One abrupt interface between two stoichiometric slabs in vacuum, at 0 K, with the film strained to the substrate. Indices are on the axes of each space group's standard setting. Each crystal was relaxed beforehand in r²SCAN+rVV10 in VASP. The learned potential PET-MAD ranked its faces and endings, and with D3 chose the arrangement, and but for magnetic metals and some other magnets set the film's thinning and inner displacements and each slab's far face, which DFT holds as they are. r²SCAN+rVV10 in our DFT code (PAW, 480 eV, dipole correction) relaxed up to 6 Å on each side of the interface, and the same atoms of each slab alone, for up to three pairs of endings. The values are those of the pair with the highest work of separation less the cost of its two cuts, which is the potential's less what the bare slabs gain in DFT.", "check_against_measurements": {"summary": "The works were compared with published values for 30 pairs. The 6 pairs of solid elements, whose values rest on estimated surface energies, were 0.27 J/m² off (root mean square), but the 24 of a metal on a carbide, nitride or boride, mostly measured as liquid drops and then raised by 28% (the median by which the solid metals' calculated surface energies exceed their liquids' measured surface tensions), were 1.3 J/m² too high on average, and their differences hardly beat predicting none (1.15 against 1.26 J/m²). The work functions of 41 faces, nearly all of elements, were 0.31 eV off, and 0.11 eV too low on average. Works between other compounds, and the distance, are unchecked. About a fifth of the library was added after this comparison: most of its magnets, ordered alloys and semimetals, every crystal of over 24 atoms, and those with Pr, Nd or a noble gas.", "properties": {"work of separation": {"bar": "missed, with an error in a change of 1.18 J/m², against a bar of 0.45 and 1.44 for predicting no change", "least_change_taken_as_resolved": "1.45 J/m²"}, "contact potential": {"bar": "missed, with an error in a change of 0.41 eV, against a bar of 0.30 and 0.82 for predicting no change", "least_change_taken_as_resolved": "0.45 eV"}}}, "known_limit": "Where our DFT code holds a lanthanide's 4f shell in the core, it uses pslibrary's PAW files with an added f projector. That projector was set by agreement with VASP, so a repeat in VASP isn't wholly independent.", "warnings": ["The 4f electrons of Lu are held in the core, as for a trivalent atom, by pslibrary's PAW files with an added f projector that was set by agreement with VASP.", "Nothing tests how far the two crystals would react in time, or whether this interface could be grown. Other faces, endings or oxygen contents can give very different values."], "substrate": {"formula": "NiAl", "space_group": "Pm-3m", "lattice_lengths_A": [2.857, 2.857, 2.857], "face": "(111)", "cells_in_the_ending": 1, "outer_planes_before_relaxing": "Ni, Al at 0.8 Å, Ni at 1.6 Å, Al at 2.5 Å", "on_the_relaxed_bare_face": "each element's outermost atom lies at a depth of 0.0 Å for Ni and 0.5 Å for Al", "bare_work_function_eV": 4.43}, "film": {"formula": "Lu", "space_group": "P6_3/mmc", "lattice_lengths_A": [3.5, 3.5, 5.46], "face": "(0001)", "cells_in_the_ending": 1, "outer_planes_before_relaxing": "Lu, Lu at 2.7 Å", "note": "The lattice lengths are the unstrained crystal's, and the bare levels the strained film's.", "bare_work_function_eV": 3.58}, "fit": "4 cells of Lu(0001) on 3 of NiAl(111), with [2-1-10] along [1-21], in 42.4 Å² and 62 atoms; the film is strained by +0.0% and +0.0% in the plane and +0.0% along its normal", "values": {"work_of_separation_J_per_m2": 3.83, "shortest_distance_across_A": 2.44, "contact_potential_eV": -0.85}, "standard_errors": {}, "definitions": {"work_of_separation_J_per_m2": "The energy to part the interface into two relaxed slabs, with the film still strained.", "shortest_distance_across_A": "The shortest distance between an atom of the substrate and one of the film.", "contact_potential_eV": "The film's work function less the substrate's, on the bare faces that join."}, "search": ["the learned potential PET-MAD, with D3's dispersion, relaxed 32 placings of 2 pairs of endings, and has a work of separation of 3.90 J/m² for this one", "NiAl ends, before relaxing and in one cell of its face, in Ni, Al at 0.8 Å, Ni at 1.6 Å, Al at 2.5 Å", "Lu ends, before relaxing and in one cell of its face, in Lu, Lu at 2.7 Å"], "other_endings": ["in the same DFT with NiAl ending in Al, Ni at 0.8 Å, Al at 1.6 Å, Ni at 2.5 Å, which ranks 0.77 J/m² behind: contact potential −0.69 eV and work of separation 3.05 J/m², with a bare work function of 4.27 eV for NiAl and Lu–Al nearest across (its joined cell's furthest atom, of Lu, moved 0.48 Å)"], "bonding": "shortest distance across 2.44 Å (Lu–Ni, the film's atom first); contacts within 1.17 times their covalent radii and 0.7 Å of both atoms' shortest: Lu–Ni 21.2 per nm² at 2.44–3.14 Å, Lu–Al 16.5 per nm² at 2.84–3.10 Å", "structure": {"cell_A": [[0.0, 6.999, 0.0], [-6.061, -3.499, 0.0], [0.0, 0.0, 38.4]], "symbols": "Al Ni Al Ni Al Ni Al Ni Al Ni Al Ni Al Ni Al Ni Al Ni Al Ni Al Ni Al Ni Al Ni Al Ni Al Ni Al Ni Al Ni Al Ni Al Ni Al Ni Al Ni Lu Lu Lu Lu Lu Lu Lu Lu Lu Lu Lu Lu Lu Lu Lu Lu Lu Lu Lu Lu", "substrate_atoms": 42, "positions_from_the_learned_potential_A": [[-2.02, 1.17, 7.7], [-4.04, -0.0, 8.51], [-4.04, 2.33, 9.2], [-2.02, 1.16, 10.13], [-4.04, -0.0, 10.93], [-4.04, 2.33, 11.74], [-2.02, 1.16, 12.58], [-4.04, -0.0, 13.39], [-4.05, 2.34, 14.23], [-2.02, 1.17, 14.93], [-4.05, -0.01, 15.86], [-4.06, 2.34, 16.74], [-2.02, 1.17, 17.27], [-3.84, 0.1, 18.26], [-4.04, -2.33, 7.7], [-0.0, -0.0, 8.51], [-0.0, 2.33, 9.2], [-4.04, -2.34, 10.13], [-0.0, 7.0, 10.93], [-0.0, 2.33, 11.74], [-4.04, 4.66, 12.58], [-6.06, 3.5, 13.39], [-6.05, -1.16, 14.23], [-4.04, -2.33, 15.06], [-6.05, 3.49, 15.85], [-6.04, -1.15, 16.74], [-4.04, -2.33, 17.57], [-0.19, 0.13, 18.26], [-0.0, 4.66, 7.7], [-2.02, 3.5, 8.51], [-2.02, -1.17, 9.2], [-0.0, 4.66, 10.13], [-2.02, 3.5, 10.93], [-2.02, 5.83, 11.74], [-0.0, 4.66, 12.58], [-2.02, 3.5, 13.39], [-2.02, 5.82, 14.23], [-0.0, 4.66, 15.07], [-2.02, 3.51, 15.85], [-2.02, 5.81, 16.75], [-0.0, 4.67, 17.58], [-2.04, 3.27, 18.26], [-2.03, 4.67, 30.7], [-3.03, -0.57, 28.08], [-2.02, 4.68, 25.36], [-3.16, -0.53, 22.69], [-2.02, 5.18, 19.84], [-2.03, 1.17, 30.7], [-3.03, 2.93, 28.08], [-2.02, 1.18, 25.36], [-2.94, 3.01, 22.69], [-2.02, 1.17, 20.11], [-5.06, 2.92, 30.7], [-0.0, 1.18, 28.08], [-5.05, 2.93, 25.36], [-6.04, -2.45, 22.69], [-4.61, 2.66, 19.84], [-5.06, -0.58, 30.7], [-0.0, 4.68, 28.08], [-5.05, -0.57, 25.36], [-0.01, 4.68, 22.65], [-5.5, -0.83, 19.84]], "relaxed_positions_A": [[-2.02, 1.17, 7.7], [-4.04, -0.0, 8.51], [-4.04, 2.33, 9.2], [-2.02, 1.16, 10.13], [-4.04, -0.0, 10.93], [-4.04, 2.33, 11.74], [-2.02, 1.16, 12.58], [-4.04, 0.01, 13.4], [-4.06, 2.34, 14.24], [-2.02, 1.17, 14.96], [-4.05, -0.01, 15.86], [-4.07, 2.34, 16.74], [-2.02, 1.17, 17.31], [-3.85, 0.1, 18.26], [-4.04, -2.33, 7.7], [-0.0, -0.0, 8.51], [-0.0, 2.33, 9.2], [-4.04, -2.34, 10.13], [-0.0, 7.0, 10.93], [-0.0, 2.33, 11.74], [-4.04, 4.66, 12.58], [-6.07, 3.5, 13.4], [-6.06, -1.16, 14.24], [-4.04, -2.33, 15.07], [-6.05, 3.49, 15.86], [-6.04, -1.15, 16.74], [-4.04, -2.33, 17.57], [-0.18, 0.12, 18.26], [-0.0, 4.66, 7.7], [-2.02, 3.5, 8.51], [-2.02, -1.17, 9.2], [-0.0, 4.66, 10.13], [-2.02, 3.5, 10.93], [-2.02, 5.83, 11.74], [-0.0, 4.66, 12.58], [-2.03, 3.49, 13.4], [-2.02, 5.82, 14.24], [-0.0, 4.67, 15.08], [-2.02, 3.51, 15.86], [-2.02, 5.81, 16.74], [-0.0, 4.67, 17.59], [-2.04, 3.29, 18.26], [-2.04, 4.66, 30.84], [-3.04, -0.59, 28.21], [-2.03, 4.67, 25.5], [-3.13, -0.55, 22.8], [-2.02, 5.13, 19.87], [-2.04, 1.16, 30.84], [-3.04, 2.91, 28.21], [-2.03, 1.17, 25.5], [-2.96, 2.99, 22.8], [-2.02, 1.17, 20.15], [-5.07, 2.91, 30.84], [-0.01, 1.16, 28.21], [-5.06, 2.92, 25.5], [-6.05, -2.42, 22.8], [-4.66, 2.68, 19.88], [-5.07, -0.59, 30.84], [-0.01, 4.66, 28.21], [-5.06, -0.58, 25.5], [-0.0, 4.67, 22.76], [-5.45, -0.81, 19.88]], "largest_force_eV_per_A": 0.016}, "run_times": ["structure search with the learned potential PET-MAD and D3 (62 atoms): 158 s on 16 vCPUs (AMD EPYC).", "r²SCAN+rVV10 relaxation of a slab in our DFT code, 3 runs (20 to 62 atoms): 101 to 1,571 s each on 16 vCPUs (Intel Xeon).", "r²SCAN+rVV10 single point of a slab in our DFT code, 3 runs (20 to 62 atoms): 48 to 965 s each on 16 vCPUs (Intel Xeon).", "r²SCAN+rVV10 relaxation of a slab in our DFT code, 2 runs (42 atoms): 60 to 118 s each on 16 vCPUs (Intel Xeon).", "r²SCAN+rVV10 single point of a slab in our DFT code, 2 runs (42 atoms): 71 to 76 s each on 16 vCPUs (Intel Xeon)."]}